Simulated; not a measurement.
{"formula": "Sr2Bi2O2Te3", "space_group": "C2/m", "property": "Raman spectrum", "method": {"name": "harmonic modes at Γ, from force constants by displacements in r²SCAN+rVV10, and Born charges and Raman tensors by perturbation theory in r²SCAN, with Placzek's formula for a powder's areas at 532 nm and 300 K, off resonance", "program": "The DFT code, with our own scripts for the modes, their symmetries and their areas", "known_error": "In our tests on 40 insulators, half of 110 measured Raman lines were met within 1.4%, and nine in ten within 7%; the line of largest area was the one that is measured strongest in 8 of 10 crystals (whose spectra we took from memory), and no efficiency was set against a measured one."}, "notes": ["Strongest means of largest area. Widths aren't calculated, and a narrow line may stand taller.", "Only a few kinds of bond are examined in naming a mode's motion, so it may also stretch others.", "The vibrations are calculated without spin–orbit coupling, which can shift them with such heavy atoms.", "The remaining notes are on the crystal's structure and ground state.", "Without spin–orbit coupling, the gap in r²SCAN+rVV10 of a compound of Pb, Bi or Po can be far wider than the real one, as it is in PbTe and Bi₂Te₃.", "With spin–orbit coupling a gap in r²SCAN+rVV10 is usually too narrow, so it needn't be nearer the real one than the gap without."], "caution": "Some of these results are doubtful; see the notes after them.", "values": {"lines_allowed_by_symmetry": 12, "strongest_line_cm-1": 61, "strongest_line_percent_of_area": 36, "strongest_line_efficiency_1e-9_per_cm_per_sr": 31000, "total_efficiency_1e-9_per_cm_per_sr": 86000, "lines": [{"frequency_cm-1": 56, "symmetry": "Bg", "area_percent_of_strongest": 23, "kinetic_energy_and_motion": "Bi 64%, Te 32%; shifts BiO groups"}, {"frequency_cm-1": 61, "symmetry": "Ag", "area_percent_of_strongest": 100, "kinetic_energy_and_motion": "Te 70%, Bi 21%"}, {"frequency_cm-1": 69, "symmetry": "Ag", "area_percent_of_strongest": 7, "kinetic_energy_and_motion": "Te 55%, Bi 38%"}, {"frequency_cm-1": 79, "symmetry": "Ag", "area_percent_of_strongest": 5, "kinetic_energy_and_motion": "Bi 80%; shifts BiO groups"}, {"frequency_cm-1": 91, "symmetry": "Bg", "area_percent_of_strongest": 12, "kinetic_energy_and_motion": "Te 66%, Bi 26%; stretches Bi–Te"}, {"frequency_cm-1": 108, "symmetry": "Bg", "area_percent_of_strongest": 4, "kinetic_energy_and_motion": "Sr 86%"}, {"frequency_cm-1": 113, "symmetry": "Ag", "area_percent_of_strongest": 67, "kinetic_energy_and_motion": "Sr 48%, Te 41%"}, {"frequency_cm-1": 142, "symmetry": "Ag", "area_percent_of_strongest": 33, "kinetic_energy_and_motion": "Sr 40%, Bi 37%, Te 23%; stretches Bi–Te"}, {"frequency_cm-1": 153, "symmetry": "Ag", "area_percent_of_strongest": 8, "kinetic_energy_and_motion": "Sr 89%"}, {"frequency_cm-1": 302, "symmetry": "Ag", "area_percent_of_strongest": 2, "kinetic_energy_and_motion": "O 98%; turns BiO groups"}, {"frequency_cm-1": 313, "symmetry": "Bg", "area_percent_of_strongest": 2, "kinetic_energy_and_motion": "O 97%; turns BiO groups"}, {"frequency_cm-1": 516, "symmetry": "Ag", "area_percent_of_strongest": 12, "kinetic_energy_and_motion": "O 95%; stretches Bi–O"}], "optical_modes_by_where_symmetry_allows_them": {"Raman": "8Ag + 4Bg", "infrared": "4Au + 8Bu"}, "mean_electronic_permittivity": 11.45}, "structure": {"cell": {"a": 14.221, "b": 4.276, "c": 9.644, "beta": 121.12}, "sites": [["Sr", "4i", 0.1212, 0, 0.4098], ["Bi", "4i", 0.3101, 0, 0.8599], ["O", "4i", 0.3119, 0, 0.6419], ["Te", "2a", 0, 0, 0], ["Te", "4i", 0.3726, 0, 0.2793]], "relaxed_in": "r²SCAN+rVV10", "starting_structure": "a calculated one, made by putting other elements into a structure from the Materials Project or the Crystallography Open Database and relaxing it with the learned potential PET-OMat"}, "ground_state": {"method": "r²SCAN+rVV10", "program": "dft", "energy_above_hull_meV_per_atom": 0, "magnetic_order": "none"}, "notes_on_the_results": {"notes": ["The line at 113 cm⁻¹ is 67% as strong as the strongest, so the calculation's error could make them change places.", "In the vibration at 61 cm⁻¹, with the largest move of an atom taken as 0.1 Å, the first-order changes of length include 0.00 to +0.09 Å for Bi–Te (3.09 to 3.67 Å long, and changing most at 3.67) and −0.04 to 0.00 Å for Sr–Te (3.40 to 3.75 Å long, and changing most at 3.65).", "For the three strongest lines, the sites with at least 15% of the kinetic energy are: Te2 (70%) and Bi (21%) in the Ag line at 61 cm⁻¹; Sr (48%) and Te2 (41%) in the Ag line at 113 cm⁻¹; Sr (40%), Bi (37%) and Te2 (23%) in the Ag line at 142 cm⁻¹. An element's sites are numbered in the structure's order.", "With a least direct gap of only 1.45 eV in r²SCAN+rVV10, the Raman strengths are rough, and in our test a gap of 1.2 eV gave ZnO the wrong strongest line. They grow fast as a gap narrows, so any error in the gap shows in them, and a laser of 2.33 eV that is near the real gap, or above it, gives other strengths, by resonance.", "A separate calculation of its harmonic spectrum, by frozen waves, found no imaginary mode at its own wavevectors."]}, "run_times": {"this_property": ["r²SCAN+rVV10 finite-difference Γ-point phonons with their ground state (9 atoms, 108 k-points): 3.8 min on 16 vCPUs (Intel Xeon).", "r²SCAN DFPT permittivity and Born charges with their ground state (9 atoms, 108 k-points, 240-point k-mesh for the density and further k-points of its own for the field's response): 2.6 min on 16 vCPUs (AMD EPYC).", "r²SCAN DFPT Raman tensors and χ⁽²⁾ with their ground state (9 atoms, 108 k-points, 605-point k-mesh for the density and further k-points of its own for the field's response): 4.8 min on 16 vCPUs (AMD EPYC).", "Together these used 3.0 vCPU-hours."]}}